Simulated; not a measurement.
{"formula": "CsHgInF6", "space_group": "Imma", "property": "electric field gradients and quadrupole couplings", "method": {"name": "r²SCAN", "program": "dft", "known_error": "These runs use's own PAW data, which differ from the ground state's."}, "notes": ["The gradients are for atoms at rest. Vzz is the tensor's principal value of largest size. A coupling is the size of eQVzz/h, for the isotope's tabulated quadrupole moment Q (Stone, IAEA, INDC(NDS)-0833, 2021). A site's number counts its element's sites in the structure's order.", "Spin–orbit coupling is left out, which can move the gradients at and beside Hg and In. In our tests it moved some heavy elements' by next to nothing, and Bi's in Bi₂Se₃ by over half.", "We haven't compared a gradient at Hg with measurement, so the known error doesn't cover it.", "The remaining notes are on the crystal's structure and ground state.", "The gap of a halide in r²SCAN is typically 25 to 35% too narrow, by our tests.", "With spin–orbit coupling a gap in r²SCAN is usually too narrow, so it needn't be nearer the real one than the gap without."], "caution": "Some of these results are doubtful; see the notes after them.", "structure": {"cell": {"a": 7.642, "b": 8.204, "c": 11.109}, "sites": [["Cs", "4e", 0, 0.25, 0.6362], ["Hg", "4c", 0.25, 0.25, 0.25], ["In", "4a", 0, 0, 0], ["F", "4e", 0, 0.25, 0.3502], ["F", "4e", 0, 0.25, 0.9688], ["F", "16j", 0.1917, 0.0188, 0.1297]], "relaxed_in": "r²SCAN", "starting_structure": "a calculated one from the Alexandria database"}, "values": {"sites": {"Cs": {"Vzz_1e21_V_per_m2": -2.3, "asymmetry": 0.92, "isotope": "133Cs", "quadrupole_coupling_size_MHz": 0.191, "highest_NQR_line_MHz": 0.037}, "Hg": {"Vzz_1e21_V_per_m2": 22.9, "asymmetry": 0.51, "Vzz_axis": "at 82° to its shortest bond (to F)", "isotope": "201Hg", "quadrupole_coupling_size_MHz": 214, "highest_NQR_line_MHz": 112}, "In": {"Vzz_1e21_V_per_m2": 6.79, "asymmetry": 0.06, "isotope": "115In", "quadrupole_coupling_size_MHz": 127, "highest_NQR_line_MHz": 21.1}, "F1": {"Vzz_1e21_V_per_m2": -9.45, "asymmetry": 0.99}, "F2": {"Vzz_1e21_V_per_m2": 10.6, "asymmetry": 0.13}, "F3": {"Vzz_1e21_V_per_m2": 7.65, "asymmetry": 0.71}}}, "ground_state": {"method": "r²SCAN", "program": "dft", "energy_above_hull_meV_per_atom": 27, "magnetic_order": "none"}, "notes_on_the_results": {"notes": ["Where the asymmetry is near 1, Vzz's sign and axis say little."]}, "run_times": {"this_property": ["r²SCAN single point with electric field gradients (18 atoms, 5×5×5 k-mesh): 48 s on 4 vCPUs (Intel Xeon)."]}}